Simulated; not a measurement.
{"material": "amorphous Fe₆₂B₁₇Co₁₄Ni₇", "nominal_atomic_percent": {"B": 17.0, "Co": 14.0, "Fe": 62.0, "Ni": 7.0}, "how_its_cells_were_made": "The learned potential PET-OMat-S 1.0 cooled 4 melts of about 100 atoms (starting temperature 2700 to 3000 K) at 73 to 82 K/ps, with its pressure corrected to DFT's, to 45% of their starting temperature, and then to 300 K in a few ps. VASP, in r²SCAN at one k-point, with collinear spin from a ferromagnetic start, then relaxed each glass's atoms and volume at 0 K. So fast a quench leaves more disorder than a real glass has, and the composition may really crystallise or unmix.", "cell": "Number 2 of 4. One cell's values scatter about the glass's.", "atoms_in_the_cell": {"B": 18, "Co": 14, "Fe": 63, "Ni": 7}, "structure": {"method": "A learned potential's quench, relaxed in r²SCAN by VASP.", "cubic_cell_side_angstrom": 10.251, "positions_angstrom": {"B": [[7.49, 2.0, 9.53], [4.92, 1.39, 1.09], [2.45, 1.59, 8.63], [7.75, 9.7, 2.48], [2.14, 4.02, 3.2], [3.99, 8.29, 7.87], [1.15, 9.31, 7.03], [8.41, 6.97, 4.55], [0.45, 6.37, 6.33], [4.24, 4.45, 0.58], [8.87, 4.37, 1.78], [7.49, 5.56, 7.76], [7.44, 4.9, 0.84], [10.09, 6.43, 9.62], [5.4, 7.46, 1.32], [6.57, 1.35, 5.23], [3.95, 4.47, 6.76], [6.97, 6.71, 0.74]], "Co": [[7.55, 9.02, 8.51], [6.53, 7.58, 4.99], [8.22, 3.74, 6.82], [3.37, 4.14, 4.79], [2.41, 8.21, 9.28], [9.29, 3.08, 3.41], [7.36, 8.74, 0.58], [7.8, 4.04, 9.15], [7.11, 9.71, 6.13], [8.08, 6.76, 9.21], [0.19, 0.95, 4.44], [1.2, 9.76, 0.84], [1.2, 7.07, 1.2], [9.35, 2.25, 8.38]], "Fe": [[3.61, 6.4, 0.21], [0.88, 3.26, 4.94], [3.53, 0.07, 9.87], [3.57, 4.2, 8.87], [7.04, 1.05, 1.44], [1.18, 2.41, 2.37], [2.2, 10.0, 5.37], [0.38, 8.27, 5.39], [6.89, 3.36, 2.34], [1.6, 5.73, 4.63], [7.89, 1.21, 3.65], [5.3, 1.64, 3.32], [3.19, 8.39, 1.55], [4.58, 1.9, 8.23], [7.35, 3.29, 4.72], [5.23, 3.03, 5.72], [9.8, 8.43, 9.93], [9.45, 8.69, 1.93], [6.1, 7.23, 7.43], [1.97, 5.01, 6.89], [3.03, 10.12, 7.52], [6.21, 9.73, 3.97], [7.88, 5.41, 3.26], [1.22, 3.35, 8.53], [5.84, 5.58, 9.58], [9.31, 9.81, 7.17], [5.5, 4.84, 3.92], [9.66, 0.72, 2.13], [2.83, 1.82, 4.19], [3.21, 5.84, 2.67], [9.02, 6.44, 1.2], [0.9, 1.33, 6.82], [4.64, 0.74, 5.76], [8.85, 0.4, 9.81], [5.79, 4.23, 7.67], [8.76, 1.58, 5.89], [0.93, 0.01, 8.82], [0.26, 7.63, 7.92], [3.3, 2.48, 0.19], [10.14, 7.06, 3.39], [5.61, 5.44, 1.72], [2.07, 4.43, 0.87], [5.2, 8.25, 9.64], [9.46, 5.16, 5.17], [5.42, 9.77, 7.73], [1.28, 9.49, 3.14], [8.77, 2.6, 0.82], [3.04, 0.82, 1.9], [2.35, 7.57, 6.65], [5.83, 3.1, 0.11], [10.03, 4.48, 10.24], [7.22, 7.65, 2.73], [4.48, 8.6, 5.73], [8.73, 9.15, 4.31], [8.49, 7.37, 6.65], [7.06, 5.51, 5.71], [6.87, 1.68, 7.46], [3.82, 9.76, 3.67], [9.73, 5.22, 7.82], [2.89, 2.56, 6.69], [4.22, 6.21, 5.45], [0.94, 1.79, 0.09], [4.01, 3.35, 2.36]], "Ni": [[0.42, 4.89, 2.56], [2.56, 7.76, 4.08], [3.96, 6.3, 7.95], [5.27, 9.61, 1.63], [4.85, 7.52, 3.28], [6.07, 0.52, 9.7], [1.67, 5.87, 9.12]]}}, "density": {"method": "The volume that VASP's r²SCAN gave after the learned potential's quench.", "known_error": "Against 31 measured amorphous metals it was 3% high on average, and its root-mean-square error in a change was 9%.", "g_per_cm3": 7.63}}